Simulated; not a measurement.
{"molecule": "MoH6", "what": "How molybdenum hexahydride ionises, takes up an electron and breaks into ions, in the gas", "formula": "H6Mo", "about": "Each species is calculated as one molecule in vacuum, in its lowest form found. Molecules are chosen to fill series, and some have never been made.", "series": ["The ions of MoX6, in the gas", "The ions of MoHₙ, in the gas", "The ions of MoH₆₋ₙFₙ, in the gas", "The ions of MoH₆₋ₙClₙ, in the gas", "Ions by the loss of X from MoX6, in the gas", "Ions by the loss of H from MoHₙ, in the gas", "Ions by the loss of H from MoH₆₋ₙFₙ, in the gas"], "method": {"program": "PySCF 2.15.1, with density fitting. Our own code converges most of its orbitals, by direct minimisation, moves the atoms, and does some of its sums in a faster order.", "structures": "Relaxed in ωB97X-D3(BJ) and def2-TZVP (def2-SVP on C and H past 12 atoms), with core potentials beyond Kr, and with diffuse s and p functions for an anion. Differences of its forces gave the harmonic vibrations. Hirshfeld's charges and spins rest on spherical, spin-restricted Hartree–Fock atoms in their ground configurations, with fractional fillings.", "search": "A neutral's shapes, conformers and spins were searched with the learned potential OrbMol-v2, and then with DFT. Each ion was relaxed in its likely spins, first in def2-SVP, from the neutral's structure, from forms that the potential proposed and, with up to 8 atoms, from stretched and bent ones. It's the lowest form that any start reached, even if its bonds changed. Other isomers weren't searched for, and may lie lower.", "energies": "Differences of single points on those structures, with all electrons and scalar relativity (X2C), in x2c-TZVPPall with diffuse s, p and d functions (on H, x2c-TZVPall with a diffuse s). Each electronic state is the lowest found in ωB97X-D3(BJ), and the other methods start from it. Open shells are unrestricted, and so is a singlet where that was found to lower it. The main method is ωB97M-V, whose VV10 term is added after convergence, and B2GP-PLYP is a double hybrid. Each species has the spin that is lowest in ωB97M-V, unless all three other functionals put another lower. PBE0, and r²SCAN more so, tend to spread a hole or an extra electron too widely, which makes such ions too stable. An anion counts only if it holds its electron, in ωB97M-V and at its own structure, since the energy of one that doesn't depends on the basis.", "CCSD(T)": "On BHandHLYP's determinant of the same state, in x2c-QZVPPall with diffuse s to f functions (on H, x2c-TZVPPall with diffuse s and p). The empty orbitals are cut to the natural ones with fillings over about 10⁻⁴, and MP2 adds the rest. The valence is correlated, with the outer core of groups 1 to 12 and the filled d shell of groups 13 and 14. It isn't extrapolated to a complete basis.", "shared_terms": "Every method's value includes the same spin–orbit shift, from two-component X2C with Boettger's screening, in a split-valence basis, with 30% exact and 70% non-collinear Slater exchange, whose spin part is scaled where a transition metal's spin would otherwise change. In tests that scaling itself lowered a state by up to 0.14 eV (2% of an ionisation energy), and which states had it isn't recorded. The shift can also miss much of a degenerate level's lowering, which matters most in small radicals of heavy metals. Adiabatic values and thresholds are for 0 K, with the same unscaled zero-point energies. Vertical ones have none. An affinity is positive where the anion lies below the neutral.", "neutrals_whose_search_was_refined_in_PBE0-D3(BJ)_in_dft": ["MoH6", "MoH5"]}, "checks_against_measurements": ["On 24 measured vertical ionisation energies of transition metals' compounds (d⁰ and d¹⁰ halides and oxides, metallocenes and two carbonyls), ωB97M-V is off by a mean of 0.22 eV (2.3%), which passes the limit of 5% that was set beforehand, as do its trends. It had no case like this one, so this counts as unchecked.", "On 23 measured adiabatic ionisation energies of transition metals' compounds (small oxides, carbonyls, Cp compounds and three monofluorides), ωB97M-V is off by a mean of 0.22 eV (2.9%), which passes the limit of 5% that was set beforehand, as do its trends. It had no case like this one, so this counts as unchecked.", "On 36 measured adiabatic electron affinities of transition metals' compounds (mostly oxides and carbonyls, with only two halides), ωB97M-V is off by a mean of 0.20 eV (9.8%), which passes the limit of 12% that was set beforehand, as do its trends. It had no case like this one, so this counts as unchecked.", "On 14 measured vertical detachment energies (two thirds of them of metal halides' closed-shell anions), ωB97M-V is off by a mean of 0.13 eV (2.7%), but that is too few to judge. It gave no value for 1 more. Its mean signed error is -2.0%, and its largest is 0.22 eV. Its differences between related molecules are 17% off, and 5 of the 5 that are clearly not zero have the right sign. The other methods' mean errors are PBE0-D3(BJ) 11.1% on 14, r²SCAN-D4 15.0% on 14, B2GP-PLYP-D3(BJ) 5.4% on 14, CCSD(T) 1.2% on 14.", "On 16 measured thresholds of dissociative ionisation (of halomethanes, three hydrides and three carbonyls), ωB97M-V is off by a mean of 0.25 eV (2.1%), which passes the limit of 3% that was set beforehand, as do its trends. It had no case like this one, so this counts as unchecked.", "Vertical affinities and the other thresholds have no check of their own."], "check_of_the_search": "120 of these molecules, of up to 25 atoms, were drawn at random and calculated again from other starts, with twice the search. Of 63 main-group ones, 59 kept their ionisation energies and adiabatic affinity within 0.05 eV (about 0.5% of an ionisation energy), and in 1 a value changed by over 0.2 eV or only one search found the ion. Of 57 with a transition metal, 54 kept their ionisation energies and adiabatic affinity within 0.05 eV (about 0.5% of an ionisation energy), and in none a value changed by over 0.2 eV or only one search found the ion.", "check_in_a_second_code": "Psi4 1.11 repeated ωB97M-V's single points for 56 small molecules drawn at random, from its own first guess and with no search for the electronic state. Of 99 adiabatic ionisation energies and affinities, 88 agree within 0.02 eV (about 0.2% of an ionisation energy, or 1% of an affinity), and 9 differ by over 0.1 eV. In 8 of those Psi4's total energies are the higher, as they would be if it stopped in a higher state. The median difference is 0.3 meV. ", "ionisation": {"vertical_ionisation_energy": {"eV": {"ωB97M-V": 10.63, "PBE0-D3(BJ)": 10.55, "r²SCAN-D4": 10.54, "B2GP-PLYP-D3(BJ)": 10.74, "CCSD(T)": 10.7}, "agreement": "They agree on its sign, and span 0.20 eV (2% of ωB97M-V's).", "of_which_eV": {"spin–orbit": -0.03}}, "adiabatic_ionisation_energy": {"the_ion_is": "rearranged", "eV": {"ωB97M-V": 7.38, "PBE0-D3(BJ)": 7.53, "r²SCAN-D4": 7.84, "B2GP-PLYP-D3(BJ)": 7.55, "CCSD(T)": 7.67}, "agreement": "They agree on its sign, and span 0.46 eV (6% of ωB97M-V's).", "of_which_eV": {"zero-point": 0.02, "spin–orbit": 0.0}}, "the_ion's_relaxation_from_the_neutral's_structure_in_ωB97M-V_eV": -3.3, "the_orbital_that_is_emptied_in_ωB97M-V": {"percent_on": {"Mo 4d": 70, "H 1s": 28}, "rms_radius_Å": 1.4, "without_that_electron_it_is_a": "doublet"}, "notes": ["MoH6⁺ has 3 new H–H contacts at a bonding distance (0.88, 0.89 Å).", "A spectrum is unlikely to show the adiabatic value, since that form is so unlike the neutral, and a barrier may lie between them."]}, "attachment": {"vertical_electron_affinity": {"eV": {"ωB97M-V": 0.75, "PBE0-D3(BJ)": 0.75, "r²SCAN-D4": 0.76, "B2GP-PLYP-D3(BJ)": 0.71, "CCSD(T)": 0.79}, "agreement": "They agree on its sign, and span 0.08 eV (11% of ωB97M-V's).", "of_which_eV": {"spin–orbit": 0.01}}, "adiabatic_electron_affinity": {"eV": {"ωB97M-V": 1.54, "PBE0-D3(BJ)": 1.45, "r²SCAN-D4": 1.46, "B2GP-PLYP-D3(BJ)": 1.41, "CCSD(T)": 1.48}, "agreement": "They agree on its sign, and span 0.13 eV (8% of ωB97M-V's).", "of_which_eV": {"zero-point": 0.2, "spin–orbit": 0.0}}, "anion's_vertical_detachment_energy": {"eV": {"ωB97M-V": 2.6, "PBE0-D3(BJ)": 2.59, "r²SCAN-D4": 2.59, "B2GP-PLYP-D3(BJ)": 2.55, "CCSD(T)": 2.57}, "agreement": "They agree on its sign, and span 0.05 eV (2% of ωB97M-V's).", "of_which_eV": {"spin–orbit": 0.0}}, "the_ion's_relaxation_from_the_neutral's_structure_in_ωB97M-V_eV": -0.6, "the_extra_electron's_orbital_in_the_relaxed_anion_in_ωB97M-V": {"percent_on": {"Mo 4d": 85, "H 1s": 9, "Mo 5s": 4}, "rms_radius_Å": 1.4, "without_that_electron_it_is_a": "singlet"}}, "breaking": {"a_threshold_is": "The least energy that an electron has to bring, for two parts at rest in their lowest forms. An ion can appear later than that, since no barrier or rate of breaking is calculated, and attachment happens only at the molecule's resonances, which aren't calculated either. A negative threshold means that the step gives out energy. To break a bond into neutrals or an ion pair, an electron usually has to excite the molecule first, which can take several eV more than the energy given. Only the breaks that are listed were calculated, and another, such as one within a ligand or the loss of H2 or HX, may need less.", "breaks": [{"parts": [{"species": "MoH5", "name": "molybdenum pentahydride", "spins": {"MoH5": "doublet", "MoH5⁺": "triplet", "MoH5⁻": "triplet"}, "in_ωB97M-V_eV": {"adiabatic ionisation energy, to MoH5⁺ (rearranged)": 7.37, "adiabatic electron affinity": 1.6}, "notes": ["MoH5⁺ has 2 new H–H contacts at a bonding distance (0.86 Å).", "In the search's def2-SVP, the lowest form with the neutral's bonds is a singlet 1.5 eV higher, which may not be a minimum."]}, {"species": "H", "name": "hydrogen atom", "spins": {"H": "doublet", "H⁺": "singlet", "H⁻": "singlet"}, "in_ωB97M-V_eV": {"adiabatic ionisation energy": 13.45, "adiabatic electron affinity": 0.76}}], "thresholds": [{"bond dissociation energy at 0 K": "MoH6 → MoH5 + H", "eV": {"ωB97M-V": 2.54, "PBE0-D3(BJ)": 2.48, "r²SCAN-D4": 2.54, "B2GP-PLYP-D3(BJ)": 2.55, "CCSD(T)": 2.62}, "agreement": "They agree on its sign, and span 0.14 eV (6% of ωB97M-V's).", "of_which_eV": {"zero-point": -0.3, "spin–orbit": 0.0}}, {"dissociative ionisation": "e⁻ + MoH6 → MoH5⁺ (rearranged) + H + 2 e⁻", "eV": {"ωB97M-V": 9.91, "PBE0-D3(BJ)": 9.93, "r²SCAN-D4": 10.23, "B2GP-PLYP-D3(BJ)": 9.97, "CCSD(T)": 10.14}, "agreement": "They agree on its sign, and span 0.32 eV (3% of ωB97M-V's).", "of_which_eV": {"zero-point": -0.22, "spin–orbit": 0.0}, "dissociation_energy_of_MoH6⁺_into_these_in_ωB97M-V_eV": 2.53}, {"dissociative ionisation": "e⁻ + MoH6 → MoH5 + H⁺ + 2 e⁻", "eV": {"ωB97M-V": 15.99, "PBE0-D3(BJ)": 16.12, "r²SCAN-D4": 16.15, "B2GP-PLYP-D3(BJ)": 16.12, "CCSD(T)": 16.22}, "agreement": "They agree on its sign, and span 0.23 eV (1% of ωB97M-V's).", "of_which_eV": {"zero-point": -0.3, "spin–orbit": 0.0}, "dissociation_energy_of_MoH6⁺_into_these_in_ωB97M-V_eV": 8.61}, {"dissociative attachment": "e⁻ + MoH6 → MoH5⁻ + H", "eV": {"ωB97M-V": 0.94, "PBE0-D3(BJ)": 0.99, "r²SCAN-D4": 1.06, "B2GP-PLYP-D3(BJ)": 1.09, "CCSD(T)": 1.07}, "agreement": "They agree on its sign, and span 0.15 eV (16% of ωB97M-V's).", "of_which_eV": {"zero-point": -0.5, "spin–orbit": 0.0}, "dissociation_energy_of_MoH6⁻_into_these_in_ωB97M-V_eV": 2.48}, {"dissociative attachment": "e⁻ + MoH6 → MoH5 + H⁻", "eV": {"ωB97M-V": 1.77, "PBE0-D3(BJ)": 1.9, "r²SCAN-D4": 1.86, "B2GP-PLYP-D3(BJ)": 2.04, "CCSD(T)": 1.9}, "agreement": "They agree on its sign, and span 0.27 eV (15% of ωB97M-V's).", "of_which_eV": {"zero-point": -0.3, "spin–orbit": 0.0}, "dissociation_energy_of_MoH6⁻_into_these_in_ωB97M-V_eV": 3.32}, {"ion pair": "e⁻ + MoH6 → MoH5⁺ (rearranged) + H⁻ + e⁻", "eV": {"ωB97M-V": 9.14, "PBE0-D3(BJ)": 9.35, "r²SCAN-D4": 9.55, "B2GP-PLYP-D3(BJ)": 9.46, "CCSD(T)": 9.42}, "agreement": "They agree on its sign, and span 0.41 eV (4% of ωB97M-V's).", "of_which_eV": {"zero-point": -0.22, "spin–orbit": 0.0}}]}], "notes": ["In ωB97M-V the lowest dissociative ionisation here is e⁻ + MoH6 → MoH5⁺ (rearranged) + H + 2 e⁻, at 9.91 eV. It's the lowest in the other methods too.", "Of the thresholds given, the lowest whose ion keeps its own bonds is e⁻ + MoH6 → MoH5 + H⁺ + 2 e⁻, at 15.99 eV.", "In ωB97M-V the lowest dissociative attachment here is e⁻ + MoH6 → MoH5⁻ + H, at 0.94 eV. It's the lowest in the other methods too."]}, "structures": [{"species": "MoH6", "spin": "singlet", "in_ωB97X-D3(BJ)": {"parts": [{"part": "Mo", "count": 1, "Hirshfeld_charge_e": 0.52}, {"part": "H", "count": 3, "distances_Å": {"Mo–H": 1.626}, "Hirshfeld_charge_e": -0.06}, {"part": "H", "count": 3, "distances_Å": {"Mo–H": 1.683}, "Hirshfeld_charge_e": -0.11}], "angles_degrees": {"H–Mo–H": [61, 64, 116, 117]}, "zero_point_energy_eV": 1.231, "harmonic_wavenumbers_cm⁻¹": "714 714 721 785 836 837 915 915 1108 1966 1966 1988 2122 2122 2153", "atoms_Å": "Mo 0.000 0.000 0.000; H -0.711 -0.475 1.383; H 0.143 0.940 1.319; H 1.383 -0.855 -0.437; H 0.009 1.659 -0.281; H 0.935 -0.509 1.229; H -1.474 -0.794 -0.169"}}, {"species": "MoH6⁺", "spin": "doublet", "⟨S²⟩_in_ωB97M-V": 0.75, "starts_relaxed": {"by the learned potential": 17, "by DFT": 7}, "in_ωB97X-D3(BJ)": {"parts": [{"part": "Mo", "count": 1, "Hirshfeld_charge_e": 0.76, "Hirshfeld_spin": 0.94}, {"part": "H", "count": 3, "distances_Å": {"Mo–H": 1.755}, "Hirshfeld_charge_e": 0.05, "Hirshfeld_spin": 0.02}, {"part": "H", "count": 3, "distances_Å": {"Mo–H": 1.771}, "Hirshfeld_charge_e": 0.04, "Hirshfeld_spin": 0.01}], "angles_degrees": {"H–Mo–H": [29, 55, 76, 82, 84, 98, 102, 113]}, "zero_point_energy_eV": 1.254, "harmonic_wavenumbers_cm⁻¹": "321 385 575 612 726 809 1018 1057 1170 1874 1888 1890 2604 2629 2667", "atoms_Å": "Mo 0.000 0.000 0.000; H -1.146 -0.615 1.179; H 0.416 0.864 1.475; H 1.015 -1.280 0.683; H -0.088 1.438 1.029; H 1.023 -0.632 1.285; H -1.577 -0.691 0.404"}}, {"species": "MoH6⁻", "spin": "doublet", "⟨S²⟩_in_ωB97M-V": 0.76, "starts_relaxed": {"by the learned potential": 17, "by DFT": 8}, "in_ωB97X-D3(BJ)": {"parts": [{"part": "Mo", "count": 1, "Hirshfeld_charge_e": 0.13, "Hirshfeld_spin": 0.95}, {"part": "H", "count": 2, "distances_Å": {"Mo–H": 1.702}, "Hirshfeld_charge_e": -0.17, "Hirshfeld_spin": 0.0}, {"part": "H", "count": 2, "distances_Å": {"Mo–H": 1.69}, "Hirshfeld_charge_e": -0.17, "Hirshfeld_spin": 0.01}, {"part": "H", "count": 1, "distances_Å": {"Mo–H": 1.737}, "Hirshfeld_charge_e": -0.21, "Hirshfeld_spin": 0.02}, {"part": "H", "count": 1, "distances_Å": {"Mo–H": 1.79}, "Hirshfeld_charge_e": -0.24, "Hirshfeld_spin": 0.01}], "angles_degrees": {"H–Mo–H": [65, 67, 75, 77, 114, 120, 122, 123, 128, 140]}, "zero_point_energy_eV": 1.035, "harmonic_wavenumbers_cm⁻¹": "334 356 465 591 699 715 756 949 994 1597 1749 1820 1858 1875 1944", "atoms_Å": "Mo 0.000 0.000 0.000; H -1.181 -0.362 1.171; H 0.202 0.776 1.487; H 0.983 -1.325 -0.417; H 0.381 1.628 -0.470; H 1.624 0.142 0.444; H -1.105 -1.161 -0.798"}}], "run_times": ["ωB97X-D3(BJ) relaxations of a neutral species, with its vibrations, and its single points in four functionals and with spin–orbit coupling, and its ions at that structure, its Hartree–Fock orbitals and its dipole in small fields, in PySCF, 3 runs (1 to 7 atoms): 6 to 222 s each on 4 vCPUs (AMD EPYC, Intel Xeon).", "CCSD(T) in a quadruple-zeta basis, in PySCF, 9 runs (1 to 7 atoms): 4 to 146 s each on 4 vCPUs (AMD EPYC, Intel Xeon).", "search over the ions' shapes, conformers and spins, with the learned potential OrbMol-v2, 2 runs (6 to 7 atoms): 32 to 71 s each on 4 vCPUs (AMD EPYC, Intel Xeon).", "ωB97X-D3(BJ) relaxations of a cation, with its vibrations, and its single points in four functionals and with spin–orbit coupling, in PySCF, 3 runs (1 to 7 atoms): 4 to 501 s each on 4 vCPUs (AMD EPYC, Intel Xeon).", "ωB97X-D3(BJ) relaxations of an anion, with its vibrations, and its single points in four functionals and with spin–orbit coupling, in PySCF, 3 runs (1 to 7 atoms): 4 to 500 s each on 4 vCPUs (AMD EPYC)."]}